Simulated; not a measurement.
{"material": "amorphous Be₀.₇In₀.₃O₁.₁₅ on Si", "family": "amorphous insulators on silicon, germanium and other cubic channels", "design": {"channel": "Si", "host": "Be", "guest": "In", "share": 0.3, "nitrogen": 0}, "what": "one periodic stack of amorphous Be₀.₇In₀.₃O₁.₁₅ and Si(001), with two interfaces", "formula": "Be51In22O100Si88", "method": "A stack is periodic, with two abrupt interfaces on Si(001), and has no native oxide, interlayer, hydrogen or fixed charge. The insulator has just enough extra anions to take the electrons of the faces' cut bonds. The insulator was melted and quenched between the faces by the learned potential PET-MAD, with every mass set to 25 u, under restraints that keep the channel whole, its back bonds free of anions, the anions apart and the film unpolarised. Then r²SCAN relaxed it for up to about eight steps at one k-point, with the channel's inner planes held, and lined up the two sides by the potentials at their atoms. The insulator's edges are medians over 6 cells of the glass alone, which PET-MAD quenched and r²SCAN relaxed. They are from PBE0 with 1/ε∞ of exact exchange, in one snapshot of PET-MAD's zero-point and 300 K vibrations. The channel's edges are HSE06's at r²SCAN's lattice, with the valence edge raised as spin–orbit coupling raises r²SCAN's. The code is our DFT code, but for the channel's lattice and spin–orbit shift and the glass's ε∞, which are VASP's.", "check_against_measurements": {"summary": "This method failed its check, against internal photoemission from one group on 12 channels and photoemission from seven groups on silicon. Between channels, a change in the insulator's conduction edge over the channel's valence edge was 0.68 eV off (root mean square), where 0.5 was allowed and predicting no change gives 0.70. A change of insulator was 0.69 eV off for electrons, against 0.64, and 0.87 for holes, against 0.92. Without silica, both were about twice as far off as predicting no change. Against internal photoemission, the conduction edges of insulators other than silica lay 0.5 eV too low on silicon, on average, and 0.5 eV too high on germanium. Barriers for holes were 0.7 eV too high on average, and Al₂O₃'s and HfO₂'s on silicon 0.9 to 2.3 eV too high. Nine of the alloy channels weren't compared, SiGe among them. The channel's gap, which the barrier for electrons subtracts, is unchecked, as are the density, the permittivity and the bonds.", "properties": {}}, "caveats": ["The potential feels no long-range field, and it sets where the ions near the interface end up, and so the interface's dipole. Melting eight pairs again in r²SCAN moved their mean barriers by up to 0.7 eV, and the standard errors leave that out.", "A stack has a gap if r²SCAN gives it over 0.3 eV at its one k-point. The others are averaged in, and the mean is unsound if they are the majority.", "By our own rule, a cell is partly crystallised if its cations' strongest Bragg peak is over half a perfect crystal's. Glassy ones have 0.15 to 0.4 of it, and some lie between.", "The hybrid's gaps of these glasses can miss those of real films by about 2 eV either way. Silica's is 9.9 eV against a measured 8.9 (Afanas'ev and Stesmans, 2000)."], "this_stack": {"electron_barrier_ev": null, "hole_barrier_ev": null, "r2scan_gap_at_one_k_point_ev": 0.283}, "mean_of_all_stacks": {"electron_barrier_ev": null, "hole_barrier_ev": null, "percent_with_a_gap": 0.0}, "partly_crystallised": false, "strongest_bragg_peak_of_the_cations": 0.121, "mean_atom_of_the_channel_faces": {"bonds_to_insulator_anions": 2.125, "bonds_to_insulator_cations": 0.0, "bonds_along_the_face": 0.0, "share_with_under_four_bonds": 0.0}, "largest_force_left_ev_angstrom": 0.082, "quench_ps": 14.7, "structure_from_learned_potential": {"lattice_angstrom": [[10.88, 0.0, 0.0], [0.0, 10.88, 0.0], [0.0, 0.0, 32.126]], "sites_fractional": [["Si", 0.9891, 0.0697, 0.4509], ["Si", 0.2307, 0.2276, 0.4283], ["Si", 0.9742, 0.4743, 0.4224], ["Si", 0.2683, 0.7596, 0.4244], ["Si", 0.4746, 0.9675, 0.4245], ["Si", 0.7623, 0.2646, 0.4204], ["Si", 0.5283, 0.5124, 0.4237], ["Si", 0.7319, 0.7219, 0.4222], ["Si", 0.1248, 0.3674, 0.3833], ["Si", 0.3694, 0.118, 0.384], ["Si", 0.129, 0.8646, 0.3805], ["Si", 0.3766, 0.6184, 0.3823], ["Si", 0.6236, 0.3717, 0.3784], ["Si", 0.8795, 0.1127, 0.386], ["Si", 0.6207, 0.8659, 0.3816], ["Si", 0.8734, 0.6188, 0.3794], ["Si", 0.9984, 0.244, 0.3406], ["Si", 0.2465, 0.9972, 0.3394], ["Si", 0.9985, 0.7483, 0.3391], ["Si", 0.2477, 0.4955, 0.3404], ["Si", 0.4935, 0.2442, 0.3398], ["Si", 0.7494, 0.9951, 0.3413], ["Si", 0.497, 0.7454, 0.3384], ["Si", 0.7483, 0.4976, 0.337], ["Si", 0.125, 0.125, 0.2963], ["Si", 0.375, 0.375, 0.2963], ["Si", 0.125, 0.625, 0.2963], ["Si", 0.375, 0.875, 0.2963], ["Si", 0.625, 0.125, 0.2963], ["Si", 0.875, 0.375, 0.2963], ["Si", 0.625, 0.625, 0.2963], ["Si", 0.875, 0.875, 0.2963], ["Si", 0.0, 0.0, 0.254], ["Si", 0.25, 0.25, 0.254], ["Si", 0.0, 0.5, 0.254], ["Si", 0.25, 0.75, 0.254], ["Si", 0.5, 0.0, 0.254], ["Si", 0.75, 0.25, 0.254], ["Si", 0.5, 0.5, 0.254], ["Si", 0.75, 0.75, 0.254], ["Si", 0.125, 0.375, 0.2117], ["Si", 0.375, 0.125, 0.2117], ["Si", 0.125, 0.875, 0.2117], ["Si", 0.375, 0.625, 0.2117], ["Si", 0.625, 0.375, 0.2117], ["Si", 0.875, 0.125, 0.2117], ["Si", 0.625, 0.875, 0.2117], ["Si", 0.875, 0.625, 0.2117], ["Si", 0.0, 0.25, 0.1693], ["Si", 0.25, 0.0, 0.1693], ["Si", 0.0, 0.75, 0.1693], ["Si", 0.25, 0.5, 0.1693], ["Si", 0.5, 0.25, 0.1693], ["Si", 0.75, 0.0, 0.1693], ["Si", 0.5, 0.75, 0.1693], ["Si", 0.75, 0.5, 0.1693], ["Si", 0.125, 0.125, 0.127], ["Si", 0.375, 0.375, 0.127], ["Si", 0.125, 0.625, 0.127], ["Si", 0.375, 0.875, 0.127], ["Si", 0.625, 0.125, 0.127], ["Si", 0.875, 0.375, 0.127], ["Si", 0.625, 0.625, 0.127], ["Si", 0.875, 0.875, 0.127], ["Si", 0.9986, 0.0048, 0.0845], ["Si", 0.2533, 0.2458, 0.0824], ["Si", 0.007, 0.4941, 0.0843], ["Si", 0.2434, 0.7542, 0.0854], ["Si", 0.5037, 0.0012, 0.0834], ["Si", 0.7463, 0.2527, 0.0815], ["Si", 0.5009, 0.5006, 0.0847], ["Si", 0.7492, 0.7473, 0.0836], ["Si", 0.1227, 0.3633, 0.0395], ["Si", 0.3906, 0.1316, 0.0383], ["Si", 0.1299, 0.8885, 0.042], ["Si", 0.3646, 0.6211, 0.0465], ["Si", 0.622, 0.3871, 0.0372], ["Si", 0.8773, 0.1255, 0.0405], ["Si", 0.6217, 0.8699, 0.0401], ["Si", 0.8851, 0.6249, 0.0433], ["Si", 0.9701, 0.2672, 0.9842], ["Si", 0.2806, 0.9876, 0.9985], ["Si", 0.9856, 0.778, 0.0032], ["Si", 0.2637, 0.4853, 0.0], ["Si", 0.482, 0.2888, 0.99], ["Si", 0.768, 0.9772, 0.9991], ["Si", 0.4649, 0.7579, 0.003], ["Si", 0.7835, 0.4853, 0.9981], ["O", 0.0571, 0.3587, 0.9535], ["O", 0.9237, 0.0905, 0.7717], ["Be", 0.4726, 0.4803, 0.5484], ["In", 0.4188, 0.4425, 0.8198], ["O", 0.8732, 0.8705, 0.9895], ["O", 0.5903, 0.2611, 0.7864], ["Be", 0.7747, 0.1411, 0.5038], ["O", 0.5726, 0.3947, 0.6668], ["Be", 0.4058, 0.3447, 0.4883], ["O", 0.6242, 0.6984, 0.6326], ["O", 0.3148, 0.0223, 0.6866], ["In", 0.0592, 0.9269, 0.542], ["Be", 0.0607, 0.558, 0.7347], ["O", 0.4056, 0.0805, 0.7571], ["O", 0.0414, 0.2854, 0.8046], ["Be", 0.7079, 0.3686, 0.7749], ["Be", 0.1951, 0.1467, 0.6805], ["O", 0.4389, 0.7644, 0.8882], ["In", 0.6556, 0.8251, 0.7222], ["O", 0.3705, 0.9125, 0.8199], ["O", 0.7986, 0.2955, 0.8112], ["O", 0.6766, 0.929, 0.8647], ["Be", 0.037, 0.7384, 0.797], ["O", 0.2103, 0.1365, 0.8815], ["In", 0.9328, 0.4428, 0.8173], ["Be", 0.8684, 0.4228, 0.7107], ["Be", 0.0796, 0.432, 0.5565], ["Be", 0.9887, 0.2142, 0.5239], ["Be", 0.2285, 0.6602, 0.8325], ["Be", 0.6414, 0.6333, 0.7994], ["O", 0.5591, 0.9184, 0.5457], ["Be", 0.7416, 0.5549, 0.5518], ["Be", 0.6766, 0.4243, 0.6957], ["O", 0.8017, 0.4959, 0.5129], ["O", 0.8224, 0.2136, 0.6217], ["O", 0.7436, 0.2279, 0.5427], ["In", 0.087, 0.9589, 0.8583], ["Be", 0.4084, 0.1385, 0.6878], ["In", 0.7812, 0.9054, 0.8059], ["O", 0.3788, 0.1731, 0.8232], ["Be", 0.5361, 0.7156, 0.9182], ["Be", 0.3034, 0.2225, 0.86], ["Be", 0.5887, 0.2623, 0.9013], ["O", 0.0525, 0.4261, 0.8756], ["O", 0.1067, 0.1861, 0.72], ["O", 0.4003, 0.8821, 0.6264], ["Be", 0.6492, 0.4852, 0.8563], ["O", 0.2118, 0.6029, 0.8762], ["O", 0.3404, 0.4804, 0.6352], ["O", 0.3681, 0.3875, 0.9836], ["O", 0.7131, 0.5205, 0.7748], ["O", 0.4398, 0.0146, 0.8913], ["O", 0.9421, 0.1255, 0.8564], ["O", 0.7728, 0.5286, 0.6906], ["In", 0.9075, 0.0369, 0.6263], ["Be", 0.9555, 0.7888, 0.9193], ["O", 0.8372, 0.6196, 0.5806], ["Be", 0.9325, 0.4524, 0.5016], ["O", 0.9316, 0.5022, 0.7461], ["Be", 0.9249, 0.1904, 0.8091], ["In", 0.6592, 0.3691, 0.5087], ["Be", 0.6924, 0.9596, 0.5597], ["O", 0.5691, 0.7318, 0.7698], ["O", 0.2987, 0.2871, 0.4679], ["O", 0.9996, 0.9358, 0.4738], ["O", 0.8222, 0.7375, 0.74], ["O", 0.2493, 0.0551, 0.9561], ["O", 0.87, 0.1073, 0.6901], ["O", 0.0158, 0.8948, 0.6058], ["O", 0.4213, 0.5822, 0.7076], ["In", 0.2847, 0.7193, 0.9244], ["Be", 0.7163, 0.2238, 0.5891], ["O", 0.0706, 0.7048, 0.7404], ["O", 0.1265, 0.1286, 0.4455], ["In", 0.3238, 0.4181, 0.7014], ["Be", 0.9512, 0.6564, 0.5536], ["Be", 0.286, 0.4719, 0.5923], ["Be", 0.2927, 0.9052, 0.6579], ["In", 0.6963, 0.1445, 0.73], ["O", 0.5752, 0.2333, 0.6023], ["O", 0.9446, 0.7608, 0.6688], ["O", 0.9424, 0.1681, 0.9454], ["O", 0.2242, 0.6826, 0.4639], ["Be", 0.9092, 0.8235, 0.4845], ["O", 0.9189, 0.1548, 0.4863], ["O", 0.4851, 0.6782, 0.9609], ["O", 0.8077, 0.5364, 0.951], ["O", 0.6057, 0.5127, 0.5562], ["O", 0.7418, 0.0033, 0.5165], ["Be", 0.88, 0.235, 0.6645], ["O", 0.7983, 0.7828, 0.4612], ["O", 0.168, 0.7786, 0.8169], ["In", 0.8195, 0.0557, 0.9044], ["O", 0.8659, 0.3699, 0.4317], ["Be", 0.1917, 0.4635, 0.8707], ["O", 0.556, 0.5646, 0.8322], ["Be", 0.1458, 0.8286, 0.7189], ["O", 0.2105, 0.5675, 0.9604], ["O", 0.1551, 0.0153, 0.7961], ["O", 0.3606, 0.1322, 0.5729], ["O", 0.0105, 0.5177, 0.4682], ["O", 0.056, 0.1168, 0.5517], ["O", 0.5384, 0.2605, 0.945], ["O", 0.2348, 0.8474, 0.5437], ["Be", 0.4491, 0.2203, 0.7792], ["In", 0.1958, 0.2078, 0.7797], ["In", 0.809, 0.6558, 0.6424], ["O", 0.3692, 0.8648, 0.4369], ["O", 0.784, 0.5199, 0.8647], ["O", 0.5313, 0.0126, 0.4675], ["In", 0.5887, 0.8923, 0.6438], ["O", 0.1851, 0.3784, 0.582], ["O", 0.9073, 0.6763, 0.896], ["In", 0.3847, 0.9422, 0.565], ["In", 0.0191, 0.5406, 0.931], ["Be", 0.5633, 0.2601, 0.6495], ["Be", 0.7768, 0.607, 0.9093], ["Be", 0.2445, 0.8864, 0.7966], ["O", 0.7436, 0.3324, 0.7262], ["O", 0.302, 0.5863, 0.7995], ["Be", 0.6625, 0.2566, 0.8346], ["O", 0.2893, 0.3648, 0.8606], ["O", 0.9536, 0.9164, 0.9021], ["O", 0.106, 0.1233, 0.6427], ["In", 0.0549, 0.2409, 0.8967], ["Be", 0.6782, 0.785, 0.8686], ["O", 0.2411, 0.8935, 0.8935], ["O", 0.313, 0.2405, 0.6773], ["Be", 0.0673, 0.3265, 0.7076], ["O", 0.3481, 0.548, 0.5555], ["O", 0.7121, 0.0216, 0.9555], ["O", 0.3586, 0.8585, 0.9859], ["O", 0.5907, 0.3578, 0.8646], ["Be", 0.9765, 0.0801, 0.7241], ["O", 0.3554, 0.3303, 0.7652], ["O", 0.7331, 0.959, 0.6053], ["In", 0.1879, 0.194, 0.5915], ["O", 0.6694, 0.7037, 0.9068], ["O", 0.9498, 0.3422, 0.6827], ["O", 0.0349, 0.7329, 0.9566], ["O", 0.4991, 0.4386, 0.4679], ["Be", 0.9486, 0.7797, 0.7191], ["O", 0.6298, 0.6174, 0.4371], ["Be", 0.019, 0.974, 0.7759], ["O", 0.1786, 0.8287, 0.6692], ["Be", 0.8567, 0.6487, 0.8483], ["Be", 0.6087, 0.9704, 0.5026], ["O", 0.9602, 0.7706, 0.5258], ["O", 0.674, 0.9834, 0.7611], ["O", 0.8521, 0.3518, 0.9959], ["O", 0.5509, 0.1543, 0.6833], ["O", 0.0266, 0.9278, 0.7275], ["Be", 0.8092, 0.5896, 0.7454], ["O", 0.7403, 0.7277, 0.8289], ["O", 0.9972, 0.3525, 0.5296], ["O", 0.9666, 0.8732, 0.8072], ["Be", 0.3846, 0.8904, 0.8698], ["Be", 0.5748, 0.0291, 0.8797], ["Be", 0.0551, 0.8231, 0.6456], ["O", 0.6542, 0.1536, 0.8759], ["O", 0.7, 0.224, 0.465], ["In", 0.2167, 0.6611, 0.5255], ["Be", 0.3943, 0.0407, 0.805], ["O", 0.46, 0.333, 0.5347], ["O", 0.1413, 0.4459, 0.7185], ["O", 0.07, 0.5757, 0.5552], ["In", 0.3899, 0.6972, 0.7578], ["O", 0.9679, 0.6281, 0.8178], ["Be", 0.2959, 0.0306, 0.9107], ["Be", 0.3354, 0.983, 0.732], ["O", 0.2777, 0.857, 0.7459], ["In", 0.4994, 0.5686, 0.6462], ["Be", 0.4682, 0.2295, 0.5699]]}, "structure_after_r2scan": {"lattice_angstrom": [[10.88, 0.0, 0.0], [0.0, 10.88, 0.0], [0.0, 0.0, 32.126]], "sites_fractional": [["Si", 0.9887, 0.0852, 0.4509], ["Si", 0.2331, 0.2365, 0.4279], ["Si", 0.9751, 0.4828, 0.4227], ["Si", 0.2724, 0.7674, 0.4247], ["Si", 0.4774, 0.9747, 0.4242], ["Si", 0.7623, 0.2753, 0.4216], ["Si", 0.5302, 0.5225, 0.4237], ["Si", 0.7333, 0.731, 0.4222], ["Si", 0.1252, 0.3749, 0.3841], ["Si", 0.3709, 0.1239, 0.3846], ["Si", 0.1318, 0.8662, 0.3796], ["Si", 0.3771, 0.6238, 0.3814], ["Si", 0.6225, 0.3779, 0.3784], ["Si", 0.8786, 0.1211, 0.3858], ["Si", 0.6216, 0.8724, 0.3819], ["Si", 0.8732, 0.6244, 0.3801], ["Si", 0.0008, 0.2489, 0.3409], ["Si", 0.2492, 0.0015, 0.3398], ["Si", 0.9986, 0.7498, 0.3391], ["Si", 0.2488, 0.4982, 0.3402], ["Si", 0.4949, 0.2468, 0.3397], ["Si", 0.7507, 0.9983, 0.3412], ["Si", 0.5, 0.7494, 0.3384], ["Si", 0.7507, 0.5009, 0.3373], ["Si", 0.125, 0.125, 0.2963], ["Si", 0.375, 0.375, 0.2963], ["Si", 0.125, 0.625, 0.2963], ["Si", 0.375, 0.875, 0.2963], ["Si", 0.625, 0.125, 0.2963], ["Si", 0.875, 0.375, 0.2963], ["Si", 0.625, 0.625, 0.2963], ["Si", 0.875, 0.875, 0.2963], ["Si", 0.0, 0.0, 0.254], ["Si", 0.25, 0.25, 0.254], ["Si", 0.0, 0.5, 0.254], ["Si", 0.25, 0.75, 0.254], ["Si", 0.5, 0.0, 0.254], ["Si", 0.75, 0.25, 0.254], ["Si", 0.5, 0.5, 0.254], ["Si", 0.75, 0.75, 0.254], ["Si", 0.125, 0.375, 0.2117], ["Si", 0.375, 0.125, 0.2117], ["Si", 0.125, 0.875, 0.2117], ["Si", 0.375, 0.625, 0.2117], ["Si", 0.625, 0.375, 0.2117], ["Si", 0.875, 0.125, 0.2117], ["Si", 0.625, 0.875, 0.2117], ["Si", 0.875, 0.625, 0.2117], ["Si", 0.0, 0.25, 0.1693], ["Si", 0.25, 0.0, 0.1693], ["Si", 0.0, 0.75, 0.1693], ["Si", 0.25, 0.5, 0.1693], ["Si", 0.5, 0.25, 0.1693], ["Si", 0.75, 0.0, 0.1693], ["Si", 0.5, 0.75, 0.1693], ["Si", 0.75, 0.5, 0.1693], ["Si", 0.125, 0.125, 0.127], ["Si", 0.375, 0.375, 0.127], ["Si", 0.125, 0.625, 0.127], ["Si", 0.375, 0.875, 0.127], ["Si", 0.625, 0.125, 0.127], ["Si", 0.875, 0.375, 0.127], ["Si", 0.625, 0.625, 0.127], ["Si", 0.875, 0.875, 0.127], ["Si", 0.995, 0.0068, 0.0848], ["Si", 0.2529, 0.2474, 0.0827], ["Si", 0.0065, 0.4956, 0.0847], ["Si", 0.2411, 0.7561, 0.0858], ["Si", 0.5025, 0.0025, 0.0836], ["Si", 0.7441, 0.2541, 0.0819], ["Si", 0.4989, 0.5019, 0.0853], ["Si", 0.7479, 0.7489, 0.0838], ["Si", 0.1205, 0.3649, 0.0398], ["Si", 0.3912, 0.1343, 0.0384], ["Si", 0.1269, 0.8911, 0.0424], ["Si", 0.3617, 0.6217, 0.0476], ["Si", 0.6196, 0.39, 0.0377], ["Si", 0.8709, 0.1253, 0.0405], ["Si", 0.6176, 0.8694, 0.0402], ["Si", 0.8855, 0.6273, 0.0437], ["Si", 0.9672, 0.2679, 0.9912], ["Si", 0.2788, 0.9897, 0.0005], ["Si", 0.982, 0.7832, 0.0037], ["Si", 0.2614, 0.4872, 0.0016], ["Si", 0.48, 0.2937, 0.9908], ["Si", 0.7621, 0.9775, 0.0004], ["Si", 0.4605, 0.7575, 0.0045], ["Si", 0.7818, 0.4895, 0.9997], ["O", 0.0496, 0.3673, 0.9572], ["O", 0.9265, 0.0967, 0.7752], ["Be", 0.4698, 0.4984, 0.5481], ["In", 0.417, 0.4469, 0.8192], ["O", 0.8683, 0.872, 0.9886], ["O", 0.584, 0.23, 0.7909], ["Be", 0.7764, 0.1577, 0.5052], ["O", 0.5657, 0.4029, 0.6686], ["Be", 0.4057, 0.3576, 0.4885], ["O", 0.6246, 0.7178, 0.6365], ["O", 0.317, 0.0343, 0.6882], ["In", 0.0594, 0.9464, 0.541], ["Be", 0.0772, 0.574, 0.7286], ["O", 0.4059, 0.0813, 0.7604], ["O", 0.04, 0.3003, 0.8045], ["Be", 0.7473, 0.3977, 0.7724], ["Be", 0.1951, 0.1604, 0.6811], ["O", 0.4387, 0.7737, 0.8899], ["In", 0.6718, 0.8295, 0.7224], ["O", 0.367, 0.9134, 0.8213], ["O", 0.7977, 0.3086, 0.8103], ["O", 0.6696, 0.9358, 0.8658], ["Be", 0.0272, 0.7562, 0.8095], ["O", 0.2077, 0.1473, 0.885], ["In", 0.9342, 0.4459, 0.8285], ["Be", 0.8877, 0.4625, 0.7021], ["Be", 0.0765, 0.4482, 0.5583], ["Be", 0.9913, 0.2311, 0.5245], ["Be", 0.2372, 0.6684, 0.833], ["Be", 0.6469, 0.6411, 0.798], ["O", 0.5609, 0.9332, 0.5459], ["Be", 0.7379, 0.5748, 0.5508], ["Be", 0.6831, 0.4296, 0.6926], ["O", 0.7988, 0.5106, 0.5131], ["O", 0.8183, 0.2305, 0.6255], ["O", 0.7466, 0.245, 0.5444], ["In", 0.0883, 0.9832, 0.8626], ["Be", 0.4061, 0.1478, 0.6826], ["In", 0.7785, 0.9198, 0.8095], ["O", 0.3598, 0.1787, 0.8237], ["Be", 0.5329, 0.7194, 0.9199], ["Be", 0.2983, 0.233, 0.8625], ["Be", 0.587, 0.2699, 0.9016], ["O", 0.0568, 0.4404, 0.8801], ["O", 0.1249, 0.2063, 0.7215], ["O", 0.4059, 0.9061, 0.6268], ["Be", 0.6469, 0.4885, 0.8552], ["O", 0.2204, 0.6143, 0.8768], ["O", 0.3494, 0.4908, 0.6328], ["O", 0.3636, 0.389, 0.9835], ["O", 0.743, 0.5394, 0.778], ["O", 0.4378, 0.0253, 0.8916], ["O", 0.9448, 0.1463, 0.8595], ["O", 0.7796, 0.5222, 0.6771], ["In", 0.9084, 0.0556, 0.6276], ["Be", 0.9515, 0.798, 0.919], ["O", 0.8323, 0.6456, 0.5782], ["Be", 0.93, 0.4665, 0.5018], ["O", 0.9452, 0.5296, 0.7387], ["Be", 0.9281, 0.2017, 0.8105], ["In", 0.6576, 0.3829, 0.5098], ["Be", 0.6925, 0.9762, 0.5606], ["O", 0.5753, 0.7322, 0.7664], ["O", 0.3021, 0.2954, 0.4675], ["O", 0.9982, 0.951, 0.4735], ["O", 0.8387, 0.757, 0.7441], ["O", 0.2498, 0.0589, 0.9579], ["O", 0.8665, 0.1156, 0.6923], ["O", 0.0119, 0.9134, 0.6041], ["O", 0.4223, 0.5938, 0.7059], ["In", 0.2832, 0.729, 0.9276], ["Be", 0.7178, 0.2407, 0.5909], ["O", 0.0865, 0.7153, 0.73], ["O", 0.1278, 0.1394, 0.4458], ["In", 0.3348, 0.4239, 0.6988], ["Be", 0.9512, 0.6741, 0.5532], ["Be", 0.2853, 0.4874, 0.5915], ["Be", 0.2949, 0.9241, 0.657], ["In", 0.6733, 0.1605, 0.7354], ["O", 0.5748, 0.2481, 0.6024], ["O", 0.9396, 0.7864, 0.6678], ["O", 0.9474, 0.1699, 0.9495], ["O", 0.227, 0.6913, 0.4642], ["Be", 0.913, 0.8352, 0.4833], ["O", 0.921, 0.1704, 0.4871], ["O", 0.4801, 0.679, 0.9617], ["O", 0.8093, 0.5464, 0.9525], ["O", 0.6025, 0.5323, 0.5574], ["O", 0.7436, 0.0201, 0.5178], ["Be", 0.8761, 0.2468, 0.6694], ["O", 0.8, 0.793, 0.4612], ["O", 0.1643, 0.7798, 0.8173], ["In", 0.8222, 0.0709, 0.909], ["O", 0.866, 0.3793, 0.4328], ["Be", 0.1968, 0.4763, 0.8747], ["O", 0.5601, 0.565, 0.828], ["Be", 0.1541, 0.8368, 0.7165], ["O", 0.2084, 0.5717, 0.9617], ["O", 0.1551, 0.0206, 0.7988], ["O", 0.3608, 0.1475, 0.5732], ["O", 0.0103, 0.5291, 0.4686], ["O", 0.0584, 0.1353, 0.5526], ["O", 0.5363, 0.269, 0.9451], ["O", 0.2348, 0.8647, 0.5436], ["Be", 0.4439, 0.2166, 0.7812], ["In", 0.1961, 0.2176, 0.7814], ["In", 0.811, 0.6756, 0.6402], ["O", 0.372, 0.8725, 0.4376], ["O", 0.7812, 0.5253, 0.8661], ["O", 0.5362, 0.0214, 0.467], ["In", 0.5924, 0.9137, 0.6461], ["O", 0.1817, 0.3944, 0.5838], ["O", 0.9038, 0.6866, 0.8943], ["In", 0.3858, 0.9578, 0.5644], ["In", 0.0151, 0.5481, 0.9374], ["Be", 0.5616, 0.271, 0.6495], ["Be", 0.7763, 0.616, 0.9111], ["Be", 0.2408, 0.8903, 0.7978], ["O", 0.7319, 0.3435, 0.7276], ["O", 0.3074, 0.5958, 0.7995], ["Be", 0.6579, 0.2585, 0.8334], ["O", 0.2893, 0.3753, 0.8622], ["O", 0.9507, 0.9272, 0.9025], ["O", 0.1058, 0.1325, 0.6439], ["In", 0.0581, 0.2525, 0.9042], ["Be", 0.6671, 0.7926, 0.8696], ["O", 0.2404, 0.9027, 0.8947], ["O", 0.3155, 0.25, 0.6708], ["Be", 0.0759, 0.3395, 0.7093], ["O", 0.3437, 0.5633, 0.5543], ["O", 0.7064, 0.0238, 0.9564], ["O", 0.3527, 0.8572, 0.9862], ["O", 0.5851, 0.3622, 0.8631], ["Be", 0.9541, 0.0699, 0.7273], ["O", 0.3656, 0.3354, 0.7647], ["O", 0.7328, 0.9781, 0.6062], ["In", 0.1894, 0.2103, 0.5939], ["O", 0.6653, 0.7072, 0.9073], ["O", 0.9562, 0.3504, 0.685], ["O", 0.0322, 0.7406, 0.9561], ["O", 0.4995, 0.4509, 0.4681], ["Be", 0.9595, 0.7926, 0.7187], ["O", 0.6305, 0.6271, 0.4375], ["Be", 0.0223, 0.9813, 0.7793], ["O", 0.1786, 0.8506, 0.6665], ["Be", 0.8433, 0.6585, 0.849], ["Be", 0.6124, 0.9834, 0.5028], ["O", 0.9697, 0.7837, 0.5241], ["O", 0.685, 0.9882, 0.7599], ["O", 0.844, 0.3545, 0.9952], ["O", 0.548, 0.1607, 0.6821], ["O", 0.0251, 0.9374, 0.7301], ["Be", 0.8595, 0.6201, 0.7641], ["O", 0.7324, 0.7386, 0.8298], ["O", 0.9954, 0.3694, 0.5307], ["O", 0.9645, 0.8863, 0.8128], ["Be", 0.3831, 0.8973, 0.8713], ["Be", 0.5759, 0.0379, 0.8826], ["Be", 0.0532, 0.8434, 0.644], ["O", 0.6575, 0.1618, 0.8779], ["O", 0.7002, 0.2367, 0.4665], ["In", 0.2103, 0.6774, 0.5255], ["Be", 0.3876, 0.0439, 0.8079], ["O", 0.46, 0.3486, 0.5352], ["O", 0.1548, 0.4578, 0.7161], ["O", 0.0676, 0.5914, 0.5574], ["In", 0.3928, 0.7048, 0.7566], ["O", 0.9452, 0.637, 0.8121], ["Be", 0.2973, 0.0375, 0.9132], ["Be", 0.3385, 0.9912, 0.7332], ["O", 0.2794, 0.8655, 0.746], ["In", 0.5065, 0.5795, 0.6453], ["Be", 0.4672, 0.2451, 0.5703]]}, "definitions": "The barrier for holes is the channel's valence edge less the insulator's, and that for electrons is the insulator's conduction edge less the channel's. By our own rule, the glass's valence edge passes over one filled level for every 20 anions, which in oxides usually puts it 0.2 to 0.7 eV under the highest, and with nitrogen can put it further. Its conduction edge passes over up to as many empty levels that are spread over fewer than ten atoms.", "notes_on_the_results": {"why_null": "Most of this design's stacks have no gap, so charge can cross their interfaces and pin the line-up. The mean barriers are left null, as are those of each stack with no gap."}, "run_times": ["r²SCAN and HSE06 on the channel's crystal in our DFT code (8 atoms): 26 s on 16 vCPUs (Intel Xeon).", "melt, quench and vibrations of the glass with PET-MAD, 6 runs (142 atoms): 2,126 to 3,503 s each on 4 vCPUs (AMD EPYC, Intel Xeon).", "r²SCAN relaxation of the glass in our DFT code, 6 runs (142 atoms): 213 to 849 s each on 16 vCPUs (AMD EPYC).", "levels of the glass in our DFT code, once with HSE06 and twice with dielectric-dependent PBE0, 6 runs (142 atoms): 196 to 513 s each on 16 vCPUs (AMD EPYC).", "melt and quench of the insulator on the channel with PET-MAD, 10 runs (261 atoms): 742 to 6,594 s each on 16 vCPUs (AMD EPYC, Intel Xeon).", "r²SCAN relaxation of the stack in our DFT code, 10 runs (261 atoms): 170 to 420 s each on 16 vCPUs (AMD EPYC, Intel Xeon)."]}